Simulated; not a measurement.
{"formula": "Co5RhSe12", "space_group": "C2/m", "property": "relaxed structure and formation energy", "method": {"name": "r²SCAN+rVV10", "program": "dft", "known_error": "On layered crystals in our tests, it missed measured formation enthalpies by 0.08 eV per atom and volumes by 1.9% on average. Its competing phases and elements may have used any of our builds. Put on one zero, their energies agreed within 0.13 meV per atom in nine of ten, but about one magnetic run in fifty ended in another state."}, "notes": ["A learned potential took the relaxation's first steps, and DFT finished it. No distortion of lower symmetry was looked for, except any that an order of spins or orbitals brings, so the crystal may be unstable against one.", "The hull is built from a list of measured and predicted phases of these elements, in the same method. Most of those were relaxed by a learned potential and then loosely by DFT, which in a few left the potential's cell as it was.", "In our tests the cohesive energies of 22 transition metals missed by 0.4 eV per atom on average, and a compound carries its elements' errors in proportion.", "The states at the Fermi level are averaged over about 0.1 eV.", "A label such as Co1 counts that element's sites, in the structure's order.", "The formation energy is relative to ferromagnetic fcc Co (lower in r²SCAN+rVV10 than its usual form), fcc Rh and trigonal Se.", "Our list of phases has no other structure of this formula, so none was compared."], "values": {"formation_energy_eV_per_atom": -0.311, "energy_above_hull_meV_per_atom": 80, "cohesive_energy_eV_per_atom": 3.82, "band_gap_eV": 0.0, "states_at_fermi_level_per_eV_per_atom": 0.53, "unenhanced_sommerfeld_coefficient_mJ_per_K2_per_mol_of_atoms": 1.25, "density_g_per_cm3": 6.71, "volume_Å3_per_atom": 18.51, "magnetic_order": "none", "dimensions_of_bonding": 2, "is_polar": false, "nearest_neighbours_Å": {"Co–Se": 2.35, "Rh–Se": 2.46}, "neighbours": {"Co1, Co2 and Co3": "6 Se at 2.35 to 2.37 Å [CoSe₆ octahedron, angles 84 to 95°]", "Rh": "6 Se at 2.46 Å [RhSe₆ octahedron, angles 86 to 94°]", "Se1 and Se4": "2 Co at 2.35 Å and 1 Rh at 2.46 Å", "Se2 and Se3": "3 Co at 2.35 to 2.37 Å"}, "shortest_distances_of_other_pairs_Å": {"Co–Co": 3.42, "Co–Rh": 3.44}, "lowest_mixture_of_other_formulas": [{"formula": "CoSe2", "space_group": "Pnnm", "share_of_atoms": 0.833, "formation_energy_eV_per_atom": -0.363, "structure_is_from": "the Materials Project"}, {"formula": "RhSe2", "space_group": "Pnma", "share_of_atoms": 0.167, "formation_energy_eV_per_atom": -0.525, "structure_is_from": "the Materials Project"}], "energy_above_that_mixture_meV_per_atom": 80}, "structure": {"cell": {"a": 5.981, "b": 10.345, "c": 10.954, "beta": 100.52}, "sites": [["Co", "2a", 0, 0, 0], ["Co", "4g", 0, 0.3303, 0], ["Co", "4h", 0, 0.167, 0.5], ["Rh", "2d", 0, 0.5, 0.5], ["Se", "4i", 0.1114, 0, 0.3778], ["Se", "4i", 0.2954, 0, 0.8843], ["Se", "8j", 0.2069, 0.1661, 0.1181], ["Se", "8j", 0.1332, 0.3264, 0.3775]], "relaxed_in": "r²SCAN+rVV10", "before_relaxation": {"source": "a calculated one from the Alexandria database", "space_group": "C2/m", "cell": {"a": 6.1, "b": 10.486, "c": 10.91, "beta": 90.44}, "sites": [["Co", "2a", 0, 0, 0], ["Co", "4g", 0, 0.33, 0], ["Co", "4h", 0, 0.1687, 0.5], ["Rh", "2d", 0, 0.5, 0.5], ["Se", "4i", 0.1497, 0, 0.3819], ["Se", "4i", 0.3306, 0, 0.8875], ["Se", "8j", 0.1707, 0.1658, 0.115], ["Se", "8j", 0.1754, 0.326, 0.3798]]}}, "notes_on_the_results": {"notes": ["Through their 6 Se, Co1 and Co2 each share edges with 6 Co. Through its 6 Se, Co3 shares edges with 3 Co and 3 Rh. Through its 6 Se, Rh shares edges with 6 Co.", "The strongest bonds, judged by their lengths, form layers, and the shortest contact between those is Se–Se at 3.39 Å.", "No lower state came from starting with parallel or opposed spins."]}, "run_times": {"relaxation_and_ground_state": ["The learned potential PET-OMat, first guess at the structure, which DFT may not use (18 atoms): 7 s on 4 vCPUs (AMD EPYC).", "r²SCAN+rVV10 single point, 19 runs: from 11 s (18 atoms, 168 k-points, light settings) to 2.6 min (36 atoms, 84 k-points, spin-polarised, light settings) on 16 vCPUs, summing to 16 min.", "r²SCAN+rVV10 relaxation, 3 runs (18 atoms): from 45 s (120 k-points, 6 steps) to 85 s (300 k-points, 4 steps) on 16 vCPUs (Intel Xeon), summing to 3.0 min.", "r²SCAN+rVV10 single point with band energies (18 atoms, 144 k-points, bands at 234 k-points): 64 s on 16 vCPUs (Intel Xeon).", "Together these used 5.5 vCPU-hours."]}}